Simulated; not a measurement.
{"formula": "Ba8AuAs5", "space_group": "I-4", "property": "magnetic ground state among collinear orders", "method": {"name": "r²SCAN+rVV10", "program": "dft", "known_error": "On insulators without a U in our tests, it told rightly whether a magnet has a net moment or is an antiferromagnet in 124 of 135, missed measured ordered moments by 0.4 μB on average, and gave an order to 9 of 22 that really have none. Its competing phases and elements may have used any of our builds. Put on one zero, their energies agreed within 0.13 meV per atom in nine of ten, but about one magnetic run in fifty ended in another state."}, "notes": ["The values leave out spin–orbit coupling.", "With spin–orbit coupling a gap in r²SCAN+rVV10 is usually too narrow, so it needn't be nearer the real one than the gap without."], "caution": "Some of these results are doubtful; see the notes after them.", "values": {"magnetic_order": "none", "kind_of_order_is_decided_in_this_method": true, "net_moment_μB_per_formula_unit": 0.0}, "structure": {"cell": {"a": 9.951, "c": 9.873}, "sites": [["Ba", "8g", 0.0687, 0.1861, 0.3129], ["Ba", "8g", 0.0776, 0.3315, 0.9444], ["Au", "2a", 0, 0, 0], ["As", "2c", 0, 0.5, 0.25], ["As", "8g", 0.13, 0.2536, 0.6265]], "relaxed_in": "r²SCAN+rVV10", "starting_structure": "a calculated one from the Alexandria database"}, "ground_state": {"method": "r²SCAN+rVV10", "program": "dft", "energy_above_hull_meV_per_atom": 0}, "notes_on_the_results": {"notes": ["No moments survive from a start with parallel spins.", "At its size, the gap in r²SCAN+rVV10 is typically 20 to 40% too narrow, by our tests, and can be under half the real one."]}}